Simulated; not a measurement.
{"formula": "MnGa2S4", "space_group": "I-4", "property": "surface energy and band edges", "of": {"face": "(1 1 0)", "terminations": ["half a plane of S, with half a plane of Ga at 0.08 Å, half a plane of S at 0.16 Å and MnGaS2 at 2.01 Å beneath it as cut", "half a plane of S, with half a plane of GaS at 0.12 Å and MnGaS2 at 2.01 Å beneath it as cut"]}, "method": {"name": "r²SCAN on a slab", "program": "dft"}, "notes": ["The cut isn't flat, but goes round some atoms.", "The cut breaks 5.0 Ga–S (2.28 to 2.29 Å) and 2.5 Mn–S (2.42 Å) bonds per nm², for the two new faces together.", "The slab's two sides differ, so its energy and stress are their means, and any pair of numbers is in the order of the terminations.", "The slab is bare and stoichiometric. A learned potential (PET-OMat) chose its cut.", "The remaining notes are on the crystal's structure and ground state.", "r²SCAN can choose the wrong magnetic order, or give one to a crystal that really has none."], "caution": "Some of these results are doubtful; see the notes after them.", "structure": {"cell": {"a": 5.457, "c": 10.281}, "sites": [["Mn", "2a", 0, 0, 0], ["Ga", "2b", 0, 0, 0.5], ["Ga", "2c", 0, 0.5, 0.25], ["S", "8g", 0.2394, 0.24, 0.369]], "relaxed_in": "r²SCAN", "starting_structure": "a calculated one from the Materials Project", "slab": {"atoms": 70, "thickness_A": 19.3, "surface_cell": {"a": 6.43, "b": 12.67, "gamma": 77.0}}}, "values": {"mean_surface_energy_J_per_m2": null, "ionisation_energy_eV": null, "electron_affinity_eV": null}, "ground_state": {"method": "r²SCAN", "program": "dft", "energy_above_hull_meV_per_atom": 0, "magnetic_order": "antiferromagnetic"}, "notes_on_the_results": {"notes": ["As cut, the slab has an electric field inside, from a polar cut or from charge that passes between its sides, and it wasn't relaxed. Another termination of this face needn't have one. Such a field tilts a slab's levels, and makes its energy depend on its thickness. So its figures are unreliable, and none is given as a value.", "The remaining notes are on the crystal's structure and ground state.", "Without a U, the gap in r²SCAN of a compound with moments on an open d shell can be several times too narrow."], "on_the_method": {"known_error": "None applies, since it gives no value."}}, "run_times": {"this_property": ["The learned potential PET-OMat, first guess at the structure, which DFT may not use (14 atoms): 12 s on 4 vCPUs (AMD EPYC).", "The learned potential PET-OMat, screening and relaxations of candidate slabs, 6 runs (at most 96 atoms): from 47 s (1 face) to 3.4 min (13 faces) on 16 vCPUs, summing to 10 min.", "r²SCAN single point, 26 runs (spin-polarised): from 9 s (14 atoms, 48 k-points) to 5.4 min (140 atoms, 4 k-points, cell with vacuum) on 16 vCPUs (AMD EPYC), summing to 42 min.", "r²SCAN single point, 4 runs (spin-polarised, cell with vacuum): from 3.5 min (70 atoms, 45 k-points) to 20 min (140 atoms, 30 k-points) on 32 vCPUs, summing to 34 min.", "r²SCAN single point (14 atoms, 36 k-points, spin-polarised): 20 s on 4 vCPUs (AMD EPYC 9R45).", "r²SCAN relaxation in a fixed cell, 4 runs (4 k-points, spin-polarised, cell with vacuum): from 84 s (56 atoms, 5 steps) to 5.1 min (126 atoms, 5 steps) on 16 vCPUs (AMD EPYC), summing to 11 min.", "r²SCAN single point with band energies, 2 runs (4 k-points, bands at 14 k-points, spin-polarised, cell with vacuum): 5.1 min (84 atoms) and 10 min (126 atoms) on 16 vCPUs (AMD EPYC).", "r²SCAN single point with band energies (14 atoms, 24 k-points, bands at 1 k-point, spin-polarised): 16 s on 4 vCPUs (AMD EPYC).", "HSE06 single point with band energies (14 atoms, 24 k-points, bands at 3 k-points, spin-polarised): 67 s on 16 vCPUs (AMD EPYC).", "HSE06 single point, 2 runs (spin-polarised, cell with vacuum): 48 min (84 atoms, 2 k-points) and 70 min (56 atoms, 4 k-points) on 32 vCPUs.", "Together these used 102 vCPU-hours.", "These runs were for 8 cuts of its faces together."]}}